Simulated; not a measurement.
{"formula": "MnInCr4S8", "space_group": "F-43m", "property": "optical response and colour of a metal", "method": {"name": "r²SCAN", "program": "dft", "known_error": "In our tests on 21 metals, its reflectance near 633 nm missed the measured one by 4 percentage points in the median, but by 19 to 28 in copper, TiN and AuAl₂, and in an earlier test by 38 in VN."}, "notes": ["The spectrum is that of independent particles, without local fields or spin–orbit coupling. The free electrons' damping isn't calculated, but taken as 0.1 eV. The transitions between bands are smeared by 0.1 eV, and their lifetimes, which would smooth peaks and dips, are left out.", "A reflectance is a flat surface's at normal incidence, and the colour is that of its mirror reflection in daylight. They and ε are means over polarisations. The film is free-standing and has that mean ε, and the sunlight is AM1.5G. The sphere is far smaller than the wavelength, and a value for a range is a mean over photon energy.", "These are the figures of the magnetic order that is given, and can change much with that order. The plasma energy and colour can be far off if the moments are false.", "The lowest plasmon is taken as the first energy at which ε₁ rises through zero with an ε₂ under 2, or under 5 if that zero is sharp. The strongest peak of energy loss can lie far higher. Over 8 eV ε₁ often grazes zero, so the plasmon can be many eV wide, and another zero could have counted. Its energy hasn't been tested against measurement.", "The remaining notes are on the crystal's structure and ground state.", "Without a U, r²SCAN can turn an insulating sulfide or selenide with moments into a metal, as r²SCAN did GaV₄S₈ in our tests, though most such metals had no gap in HSE06 either.", "r²SCAN can give a metal moments that are too large, or that the real one lacks, and can choose the wrong order."], "values": {"unscreened_plasma_energy_of_free_electrons_eV": 2.02, "lowest_plasmon_eV": 19.94, "interband_onset_eV": null, "reflectance_percent": {"450 nm": 32, "550 nm": 28, "633 nm": 26, "650 nm": 26}, "permittivity_at_633_nm": {"ε1": 9.0, "ε2": 2.8}, "interband_ε2": {"0.5 eV": 2.3, "0.75 eV": 3.0, "1 eV": 4.0, "1.25 eV": 0.59, "1.5 eV": 0.65, "2 eV": 2.9, "3 eV": 6.5, "5 eV": 7.8}, "colour_CIELAB": {"L*": 60, "a*": -1, "b*": -5, "C*": 5}, "sunlight_absorbed_by_an_opaque_piece_percent": 74, "daylight_through_a_10_nm_film_percent": 62, "absorption_of_a_small_sphere_in_water_um2_per_um3": {"400 to 700 nm": 6.6, "700 to 1350 nm": 3.1}, "mean_interband_ε2_from_800_to_2500_nm": 2.2}, "structure": {"cell": {"a": 10.21}, "sites": [["Mn", "4a", 0, 0, 0], ["In", "4c", 0.25, 0.25, 0.25], ["Cr", "16e", 0.6283, 0.6283, 0.6283], ["S", "16e", 0.3897, 0.3897, 0.3897], ["S", "16e", 0.8645, 0.8645, 0.8645]], "relaxed_in": "r²SCAN", "starting_structure": "a guess, made by putting other elements into another crystal's structure, and relaxing or resizing it with learned potentials"}, "ground_state": {"method": "r²SCAN", "program": "dft", "energy_above_hull_meV_per_atom": 11, "magnetic_order": "ferrimagnetic"}, "notes_on_the_results": {"notes": ["The mean ε₁ first rises through zero at 0.65 eV, but with an ε₂ of 4.1 that is too damped to count as a plasmon. With such a loss a zero counts only if its width is under a fifth of its energy, and this one's width is 0.26 eV, which depends on the assumed damping. The lowest zero that is sharp, or has little loss, is the plasmon at 19.94 eV.", "Up to 8 eV, the mean ε₂ of the transitions between bands has local peaks of 5.0 at 0.9 eV and 9.2 at 4.4 eV. It is already over 1 at 0.3 eV, the lowest energy that is looked at, so no onset is given. But it falls under 1 higher up. Counting only energies below 5 eV, it stays there longest from 1.19 eV, and that stretch ends at 1.54 eV. A clear window, in which it stays under 1 just above the plasmon, is looked for only where the plasmon lies under 5 eV.", "Between 0.5 and 5 eV, a small sphere of it in water absorbs with its most prominent peak at 0.57 eV, where its cross-section for each volume is 13 μm² per μm³ and ε is −2.9 + 4.5i. By 5 eV that cross-section has risen further, to 43. The sphere's plasmon needs ε₁ near −3.5 and a small ε₂.", "The remaining notes are on the crystal's structure and ground state.", "The ground state's Fermi level lies about 0.8 eV above a gap of about 0.7 eV, with 1 electron between them for every 14 atoms."]}, "run_times": {"this_property": ["r²SCAN single point with independent-particle optics (14 atoms, 7×7×7 k-mesh, 103 empty bands, spin-polarised): 25 min on 4 vCPUs (AMD EPYC)."]}}